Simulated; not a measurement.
{"formula": "ZnFe2O4", "space_group": "Fd-3m", "property": "relaxed structure and ground state", "method": {"name": "r²SCANh", "program": "dft", "in_general": "The crystal is relaxed with density functional theory in a plane-wave PAW code, using r²SCANh, a hybrid of r²SCAN with a tenth of exact exchange, with spin. DFT starts from a learned potential's guess (PET-MAD or PET-OMat) where that lies near the starting structure, and from the starting structure too where the guess goes far. A few collinear magnetic orders are tried wherever a moment survives, and the relaxation keeps the starting symmetry unless such an order lowers it. All this is at 0 K, for perfectly ordered crystals, without zero-point energy, spin–orbit coupling, a Hubbard U or long-range dispersion forces. Here r²SCAN relaxes each crystal first and searches its magnetic orders. r²SCANh then relaxes it again on a coarser k-mesh, and its energy is corrected to the usual mesh by the change that r²SCAN shows between the two. That leaves an error of about 2 meV per atom in an insulator, and up to 20 in a metal. Where both functionals give a crystal no moments and a gap of over 0.15 eV, and r²SCAN shows that the coarser mesh displaces its structure, that is corrected in the same way."}, "structure": {"origin_choice": 2, "cell": {"a": 8.413}, "sites": [["Zn", "8a", 0.125, 0.125, 0.125], ["Fe", "16d", 0.5, 0.5, 0.5], ["O", "32e", 0.2602, 0.2602, 0.2602]], "relaxed_in": "r²SCANh", "starting_structure": "a measured one from the Crystallography Open Database", "before_relaxation": {"space_group": "Fd-3m", "origin_choice": 2, "cell": {"a": 8.441}, "sites": [["Zn", "8a", 0.125, 0.125, 0.125], ["Fe", "16d", 0.5, 0.5, 0.5], ["O", "32e", 0.2605, 0.2605, 0.2605]]}}, "values": {"volume_Å3_per_atom": 10.63, "density_g_per_cm3": 5.38, "formation_energy_eV_per_atom": -1.778, "band_gap_eV": 2.27, "least_direct_gap_eV": 2.28, "magnetic_order": "antiferromagnetic", "net_spin_moment_μB_per_formula_unit": 0.0, "largest_atomic_spin_moment_μB": 4.01}, "measured": ["Measured at an unlisted temperature: a = 8.441 Å (Levy et al., Physics and Chemistry of Minerals, 2000; COD 9006893). The relaxed volume is 1.0% smaller. In the measured cell, the relaxed fractional coordinates put every atom within 0.01 Å of its measured place."], "notes_on_the_results": {"notes": ["Relaxed ZnFe₂O₄: space group Fd-3m, 14 atoms in the primitive cell, 10.63 Å³ per atom, 5.38 g/cm³", "Neighbours: Zn has 4 O at 1.97 Å [ZnO₄ tetrahedron]. Fe has 6 O at 2.02 Å [FeO₆ octahedron, angles 85 to 95°]. O has 1 Zn at 1.97 Å and 3 Fe at 2.02 Å. The shortest Fe–Fe distance is 2.97 Å, Zn–Fe 3.49 Å and Zn–Zn 3.64 Å.", "Formation energy: −1.778 eV per atom, from hcp Zn (space group P6_3/mmc), ferromagnetic bcc Fe (space group Im-3m) and O₂ molecules.", "Magnetism: antiferromagnetic, with no net moment. Spins are opposed in 1/3 of the Fe–Fe pairs at 2.97 Å. The spins form (100) layers 2.1 Å apart, two up and two down. The moments within atomic spheres, whose radii are about 0.4 of each atom's shortest bond and so grow with it, are Fe ±4.01; O ±0.30 and ±0.11 μB. The orders were searched in r²SCAN and in r²SCAN with a U, and the latter's best with opposed spins was then relaxed in r²SCANh, as were parallel spins. In r²SCANh it lies 2.9 meV per Fe below them. In r²SCAN itself, the best order with opposed spins lies 34 meV per Fe below parallel spins.", "r²SCAN had relaxed the crystal to 10.67 Å³ per atom.", "Band gap (r²SCANh): 2.27 eV, indirect. The least direct gap is 2.28 eV. That is in the zone of the magnetic cell, which is twice as large as the crystal's primitive cell and folds its bands. On this structure r²SCAN's gap is 0.90 eV, and its least direct gap is 0.92 eV."]}, "run_times": {"this_calculation": ["r²SCAN single point, 14 runs: from 8 s (14 atoms, 5×5×5 k-mesh, spin-polarised, light settings) to 68 s (14 atoms, 8×8×8 k-mesh, spin-polarised) on 4 vCPUs (Intel Xeon), summing to 6.5 min.", "r²SCAN single point, 2 runs (28 atoms, 150 k-points, spin-polarised): 43 s to 2.5 min each on 16 vCPUs (Intel Xeon).", "r²SCAN relaxation, 3 runs (14 atoms): from 21 s (5×5×5 k-mesh, 6 steps) to 37 s (7×7×7 k-mesh, 3 steps) on 4 vCPUs (Intel Xeon), summing to 90 s.", "r²SCAN relaxation (28 atoms, 36 k-points, spin-polarised, 7 steps): 1.7 min on 16 vCPUs (Intel Xeon).", "r²SCAN+U single point, 11 runs: from 7 s (14 atoms, 4×4×4 k-mesh, light settings) to 3.8 min (28 atoms, 216 k-points, spin-polarised) on 4 vCPUs (Intel Xeon), summing to 7.5 min.", "r²SCANh single point, 4 runs (spin-polarised): from 43 s (14 atoms, 4×4×4 k-mesh) to 5.2 min (28 atoms, 32 k-points) on 16 vCPUs, summing to 11 min.", "PBEsol+U single point, 2 runs (spin-polarised): 7 s (14 atoms, 16 k-points) and 15 s (28 atoms, 8 k-points) on 4 vCPUs (Intel Xeon).", "r²SCANh single point, 3 runs (28 atoms, 32 k-points, spin-polarised): 3.7 to 11 min each on 16 vCPUs (Intel Xeon), summing to 20 min.", "PBEsol+U single point (28 atoms, 8 k-points, spin-polarised): 18 s on 4 vCPUs (Intel Xeon).", "r²SCANh relaxation (28 atoms, 32 k-points, spin-polarised, 4 steps): 12 min on 16 vCPUs (Intel Xeon).", "r²SCAN single point, 2 runs (28 atoms, spin-polarised): 93 s (32 k-points) and 3.5 min (150 k-points) on 4 vCPUs (Intel Xeon).", "r²SCANh relaxation, 2 runs (spin-polarised, 4 steps): 4.7 min (14 atoms, 4×4×4 k-mesh) and 24 min (28 atoms, 32 k-points) on 16 vCPUs (Intel Xeon).", "r²SCAN single point with band energies, 2 runs (28 atoms, 150 k-points, spin-polarised): 4.0 min (bands at 6 k-points) and 7.8 min (bands at 67 k-points) on 4 vCPUs (Intel Xeon).", "r²SCANh single point with band energies (28 atoms, 32 k-points, bands at 2 k-points, spin-polarised): 7.8 min on 16 vCPUs (Intel Xeon).", "Together these used 25 vCPU-hours."]}}